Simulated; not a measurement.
{"material": "amorphous Sc₁O₁.₂₉N₀.₁₄ on 4H-SiC", "family": "amorphous insulators on GaN and silicon carbide", "design": {"channel": "4H-SiC", "host": "Sc", "guest": null, "share": 0.4, "nitrogen": 0.1}, "what": "one periodic stack of amorphous Sc₁O₁.₂₉N₀.₁₄ and 4H-SiC(0001), with two interfaces", "formula": "Sc41C120H24N7O63Si120", "method": "Quenched from the melt with the learned potential PET-MAD, and partly relaxed in r²SCAN with the channel's inner planes held. The barriers use this stack's line-up, HSE06 edges for the channel, and dielectric-dependent PBE0 edges for the vibrating glass. The channel is two mirrored halves, whose backs are capped with hydrogen and face each other across a gap.", "check_against_measurements": {"summary": "Barriers for holes were compared with 18 photoemission values from three groups, mostly of simple oxides on GaN. A change of insulator within one group's values was 0.63 eV off, against 1.03 eV for predicting no change, but among the metal oxides alone it was hardly better than predicting no change. Barriers for electrons failed the same check (1.6 eV off, no better than no change), and oxynitrides, the interface's own dipole and the other properties are unchecked.", "properties": {"barrier for holes": {"bar": "missed, with an error in a change of 0.63 eV, where 0.5 was allowed and predicting no change gives 1.03", "least_change_taken_as_resolved": "0.65 eV"}}, "failed": {"barrier for electrons": "an error in a change of 1.63 eV, against a bar of 0.50 and 1.60 for predicting no change"}}, "known_limit": "Against 12 measured cases on GaN and SiC, ten of this method's conduction edges were within about 0.8 eV, as often high as low. MgO's was about 3 eV too low, and that of an oxide of Al and Ti 1.5 eV too high. So a change in the barrier for electrons between insulators was no better than predicting none.", "caveats": ["By our own rule, a cell is partly crystallised if its cations' strongest Bragg peak is over half a perfect crystal's. Glassy ones have 0.15 to 0.4 of it, and some lie between.", "The hybrid's gaps of these glasses can miss those of real films by about 2 eV either way. Silica's is 9.9 eV against a measured 8.9 (Afanas'ev and Stesmans, 2000), and MgO's barriers on GaN are 2.3 eV for holes and 0.1 for electrons, against a measured 1.2 and 2.8 (Supardan and colleagues, 2019)."], "quench_ps": 13.8, "partly_crystallised": false, "strongest_bragg_peak_of_the_cations": 0.423, "barriers_ev": {"electrons": 0.414, "holes": 1.505}, "r2scan_gap_at_one_k_point_ev": 1.649, "largest_force_left_ev_angstrom": 0.136, "structure_from_learned_potential": {"lattice_angstrom": [[9.228, 5.328, 0.0], [-9.228, 5.328, 0.0], [0.0, 0.0, 43.635]], "sites_fractional": [["Si", 0.9981, 0.5015, 0.6277], ["Si", 0.166, 0.8343, 0.627], ["Si", 0.9992, 0.0023, 0.628], ["Si", 0.1656, 0.334, 0.6273], ["Si", 0.3333, 0.6682, 0.6281], ["Si", 0.3325, 0.1683, 0.6274], ["Si", 0.4988, 0.5002, 0.6276], ["Si", 0.6667, 0.8359, 0.6286], ["Si", 0.499, 0.0013, 0.6276], ["Si", 0.6659, 0.3375, 0.6281], ["Si", 0.8324, 0.6694, 0.6282], ["Si", 0.8314, 0.1692, 0.6274], ["C", 0.1654, 0.6672, 0.6136], ["C", 0.3323, 0.0012, 0.6135], ["C", 0.1652, 0.1672, 0.6132], ["C", 0.3327, 0.5005, 0.6136], ["C", 0.5007, 0.8346, 0.6136], ["C", 0.4993, 0.3343, 0.6134], ["C", 0.6661, 0.6685, 0.6143], ["C", 0.8331, 0.0026, 0.6139], ["C", 0.6662, 0.1704, 0.6137], ["C", 0.8326, 0.5034, 0.6136], ["C", 0.9984, 0.8351, 0.6138], ["C", 0.999, 0.3351, 0.6138], ["Si", 0.1664, 0.6667, 0.5703], ["Si", 0.3331, 0.0001, 0.5703], ["Si", 0.1663, 0.1665, 0.5701], ["Si", 0.3333, 0.5, 0.5704], ["Si", 0.5003, 0.8334, 0.5705], ["Si", 0.4999, 0.3333, 0.5702], ["Si", 0.6665, 0.667, 0.5705], ["Si", 0.8332, 0.0004, 0.5704], ["Si", 0.6666, 0.1674, 0.5704], ["Si", 0.8332, 0.5007, 0.5703], ["Si", 0.9995, 0.8335, 0.5703], ["Si", 0.9997, 0.3336, 0.5703], ["C", 0.1667, 0.5, 0.556], ["C", 0.3333, 0.8333, 0.556], ["C", 0.1667, 1.0, 0.556], ["C", 0.3333, 0.3333, 0.556], ["C", 0.5, 0.6667, 0.556], ["C", 0.5, 0.1667, 0.556], ["C", 0.6667, 0.5, 0.556], ["C", 0.8333, 0.8333, 0.556], ["C", 0.6667, 1.0, 0.556], ["C", 0.8333, 0.3333, 0.556], ["C", 0.0, 0.6667, 0.556], ["C", 0.0, 0.1667, 0.556], ["Si", 0.1667, 0.5, 0.5126], ["Si", 0.3333, 0.8333, 0.5126], ["Si", 0.1667, 1.0, 0.5126], ["Si", 0.3333, 0.3333, 0.5126], ["Si", 0.5, 0.6667, 0.5126], ["Si", 0.5, 0.1667, 0.5126], ["Si", 0.6667, 0.5, 0.5126], ["Si", 0.8333, 0.8333, 0.5126], ["Si", 0.6667, 1.0, 0.5126], ["Si", 0.8333, 0.3333, 0.5126], ["Si", 0.0, 0.6667, 0.5126], ["Si", 0.0, 0.1667, 0.5126], ["C", 0.1667, 0.6667, 0.4982], ["C", 0.3333, 0.0, 0.4982], ["C", 0.1667, 0.1667, 0.4982], ["C", 0.3333, 0.5, 0.4982], ["C", 0.5, 0.8333, 0.4982], ["C", 0.5, 0.3333, 0.4982], ["C", 0.6667, 0.6667, 0.4982], ["C", 0.8333, 0.0, 0.4982], ["C", 0.6667, 0.1667, 0.4982], ["C", 0.8333, 0.5, 0.4982], ["C", 0.0, 0.8333, 0.4982], ["C", 0.0, 0.3333, 0.4982], ["Si", 0.1667, 0.6667, 0.4549], ["Si", 0.3333, 0.0, 0.4549], ["Si", 0.1667, 0.1667, 0.4549], ["Si", 0.3333, 0.5, 0.4549], ["Si", 0.5, 0.8333, 0.4549], ["Si", 0.5, 0.3333, 0.4549], ["Si", 0.6667, 0.6667, 0.4549], ["Si", 0.8333, 0.0, 0.4549], ["Si", 0.6667, 0.1667, 0.4549], ["Si", 0.8333, 0.5, 0.4549], ["Si", 0.0, 0.8333, 0.4549], ["Si", 0.0, 0.3333, 0.4549], ["C", 1.0, 0.5, 0.4406], ["C", 0.1667, 0.8333, 0.4406], ["C", 0.0, 0.0, 0.4406], ["C", 0.1667, 0.3333, 0.4406], ["C", 0.3333, 0.6667, 0.4406], ["C", 0.3333, 0.1667, 0.4406], ["C", 0.5, 0.5, 0.4406], ["C", 0.6667, 0.8333, 0.4406], ["C", 0.5, 1.0, 0.4406], ["C", 0.6667, 0.3333, 0.4406], ["C", 0.8333, 0.6667, 0.4406], ["C", 0.8333, 0.1667, 0.4406], ["Si", 1.0, 0.5, 0.3972], ["Si", 0.1667, 0.8333, 0.3972], ["Si", 0.0, 0.0, 0.3972], ["Si", 0.1667, 0.3333, 0.3972], ["Si", 0.3333, 0.6667, 0.3972], ["Si", 0.3333, 0.1667, 0.3972], ["Si", 0.5, 0.5, 0.3972], ["Si", 0.6667, 0.8333, 0.3972], ["Si", 0.5, 1.0, 0.3972], ["Si", 0.6667, 0.3333, 0.3972], ["Si", 0.8333, 0.6667, 0.3972], ["Si", 0.8333, 0.1667, 0.3972], ["C", 0.1667, 0.6667, 0.3828], ["C", 0.3333, 0.0, 0.3828], ["C", 0.1667, 0.1667, 0.3828], ["C", 0.3333, 0.5, 0.3828], ["C", 0.5, 0.8333, 0.3828], ["C", 0.5, 0.3333, 0.3828], ["C", 0.6667, 0.6667, 0.3828], ["C", 0.8333, 0.0, 0.3828], ["C", 0.6667, 0.1667, 0.3828], ["C", 0.8333, 0.5, 0.3828], ["C", 0.0, 0.8333, 0.3828], ["C", 0.0, 0.3333, 0.3828], ["H", 0.1667, 0.6667, 0.3583], ["H", 0.3333, 0.0, 0.3583], ["H", 0.1667, 0.1667, 0.3583], ["H", 0.3333, 0.5, 0.3583], ["H", 0.5, 0.8333, 0.3583], ["H", 0.5, 0.3333, 0.3583], ["H", 0.6667, 0.6667, 0.3583], ["H", 0.8333, 0.0, 0.3583], ["H", 0.6667, 0.1667, 0.3583], ["H", 0.8333, 0.5, 0.3583], ["H", 0.0, 0.8333, 0.3583], ["H", 0.0, 0.3333, 0.3583], ["Si", 0.9996, 0.5045, 0.9988], ["Si", 0.1701, 0.8397, 0.0009], ["Si", 0.0038, 0.0032, 0.9979], ["Si", 0.1646, 0.3316, 0.0002], ["Si", 0.3318, 0.665, 0.001], ["Si", 0.3364, 0.1718, 0.9974], ["Si", 0.4992, 0.503, 0.9997], ["Si", 0.665, 0.8382, 0.9993], ["Si", 0.5007, 0.0039, 0.9979], ["Si", 0.6667, 0.3364, 0.0003], ["Si", 0.836, 0.6688, 0.0], ["Si", 0.8343, 0.1712, 0.9981], ["C", 0.1664, 0.669, 0.014], ["C", 0.3359, 0.0056, 0.014], ["C", 0.1679, 0.1678, 0.0137], ["C", 0.3317, 0.499, 0.0144], ["C", 0.4981, 0.8343, 0.014], ["C", 0.5009, 0.3373, 0.014], ["C", 0.6677, 0.6704, 0.0131], ["C", 0.8351, 0.0043, 0.0129], ["C", 0.6682, 0.1695, 0.0135], ["C", 0.8341, 0.5023, 0.0144], ["C", 0.0011, 0.8362, 0.0142], ["C", 0.9997, 0.3369, 0.0132], ["Si", 0.1665, 0.667, 0.0576], ["Si", 0.3341, 0.0014, 0.0572], ["Si", 0.1669, 0.1664, 0.0571], ["Si", 0.3331, 0.4995, 0.0578], ["Si", 0.4997, 0.8338, 0.0574], ["Si", 0.4998, 0.3337, 0.0574], ["Si", 0.6669, 0.6674, 0.0572], ["Si", 0.8338, 0.0011, 0.0569], ["Si", 0.6669, 0.1668, 0.0571], ["Si", 0.8336, 0.5004, 0.0577], ["Si", 0.0002, 0.8343, 0.0576], ["Si", 0.9995, 0.3336, 0.0572], ["C", 0.1667, 0.5, 0.072], ["C", 0.3333, 0.8333, 0.072], ["C", 0.1667, 1.0, 0.072], ["C", 0.3333, 0.3333, 0.072], ["C", 0.5, 0.6667, 0.072], ["C", 0.5, 0.1667, 0.072], ["C", 0.6667, 0.5, 0.072], ["C", 0.8333, 0.8333, 0.072], ["C", 0.6667, 1.0, 0.072], ["C", 0.8333, 0.3333, 0.072], ["C", 0.0, 0.6667, 0.072], ["C", 0.0, 0.1667, 0.072], ["Si", 0.1667, 0.5, 0.1154], ["Si", 0.3333, 0.8333, 0.1154], ["Si", 0.1667, 1.0, 0.1154], ["Si", 0.3333, 0.3333, 0.1154], ["Si", 0.5, 0.6667, 0.1154], ["Si", 0.5, 0.1667, 0.1154], ["Si", 0.6667, 0.5, 0.1154], ["Si", 0.8333, 0.8333, 0.1154], ["Si", 0.6667, 1.0, 0.1154], ["Si", 0.8333, 0.3333, 0.1154], ["Si", 0.0, 0.6667, 0.1154], ["Si", 0.0, 0.1667, 0.1154], ["C", 0.1667, 0.6667, 0.1299], ["C", 0.3333, 0.0, 0.1299], ["C", 0.1667, 0.1667, 0.1299], ["C", 0.3333, 0.5, 0.1299], ["C", 0.5, 0.8333, 0.1299], ["C", 0.5, 0.3333, 0.1299], ["C", 0.6667, 0.6667, 0.1299], ["C", 0.8333, 0.0, 0.1299], ["C", 0.6667, 0.1667, 0.1299], ["C", 0.8333, 0.5, 0.1299], ["C", 0.0, 0.8333, 0.1299], ["C", 0.0, 0.3333, 0.1299], ["Si", 0.1667, 0.6667, 0.1731], ["Si", 0.3333, 0.0, 0.1731], ["Si", 0.1667, 0.1667, 0.1731], ["Si", 0.3333, 0.5, 0.1731], ["Si", 0.5, 0.8333, 0.1731], ["Si", 0.5, 0.3333, 0.1731], ["Si", 0.6667, 0.6667, 0.1731], ["Si", 0.8333, 0.0, 0.1731], ["Si", 0.6667, 0.1667, 0.1731], ["Si", 0.8333, 0.5, 0.1731], ["Si", 0.0, 0.8333, 0.1731], ["Si", 0.0, 0.3333, 0.1731], ["C", 1.0, 0.5, 0.1874], ["C", 0.1667, 0.8333, 0.1874], ["C", 0.0, 0.0, 0.1874], ["C", 0.1667, 0.3333, 0.1874], ["C", 0.3333, 0.6667, 0.1874], ["C", 0.3333, 0.1667, 0.1874], ["C", 0.5, 0.5, 0.1874], ["C", 0.6667, 0.8333, 0.1874], ["C", 0.5, 1.0, 0.1874], ["C", 0.6667, 0.3333, 0.1874], ["C", 0.8333, 0.6667, 0.1874], ["C", 0.8333, 0.1667, 0.1874], ["Si", 1.0, 0.5, 0.2308], ["Si", 0.1667, 0.8333, 0.2308], ["Si", 0.0, 0.0, 0.2308], ["Si", 0.1667, 0.3333, 0.2308], ["Si", 0.3333, 0.6667, 0.2308], ["Si", 0.3333, 0.1667, 0.2308], ["Si", 0.5, 0.5, 0.2308], ["Si", 0.6667, 0.8333, 0.2308], ["Si", 0.5, 1.0, 0.2308], ["Si", 0.6667, 0.3333, 0.2308], ["Si", 0.8333, 0.6667, 0.2308], ["Si", 0.8333, 0.1667, 0.2308], ["C", 0.1667, 0.6667, 0.2453], ["C", 0.3333, 0.0, 0.2453], ["C", 0.1667, 0.1667, 0.2453], ["C", 0.3333, 0.5, 0.2453], ["C", 0.5, 0.8333, 0.2453], ["C", 0.5, 0.3333, 0.2453], ["C", 0.6667, 0.6667, 0.2453], ["C", 0.8333, 0.0, 0.2453], ["C", 0.6667, 0.1667, 0.2453], ["C", 0.8333, 0.5, 0.2453], ["C", 0.0, 0.8333, 0.2453], ["C", 0.0, 0.3333, 0.2453], ["H", 0.1667, 0.6667, 0.2698], ["H", 0.3333, 0.0, 0.2698], ["H", 0.1667, 0.1667, 0.2698], ["H", 0.3333, 0.5, 0.2698], ["H", 0.5, 0.8333, 0.2698], ["H", 0.5, 0.3333, 0.2698], ["H", 0.6667, 0.6667, 0.2698], ["H", 0.8333, 0.0, 0.2698], ["H", 0.6667, 0.1667, 0.2698], ["H", 0.8333, 0.5, 0.2698], ["H", 0.0, 0.8333, 0.2698], ["H", 0.0, 0.3333, 0.2698], ["O", 0.331, 0.6661, 0.6647], ["Sc", 0.3207, 0.6462, 0.814], ["O", 0.8303, 0.1733, 0.6659], ["Sc", 0.6551, 0.5106, 0.6958], ["O", 0.3218, 0.8047, 0.784], ["Sc", 0.3279, 0.6545, 0.709], ["O", 0.6497, 0.6482, 0.8597], ["O", 0.832, 0.5087, 0.7191], ["O", 0.2056, 0.826, 0.9076], ["O", 0.1315, 0.3921, 0.9003], ["O", 0.3181, 0.0038, 0.7257], ["O", 0.6665, 0.1607, 0.7199], ["Sc", 0.8225, 0.1549, 0.7545], ["O", 0.9943, 0.2953, 0.8404], ["O", 0.9985, 0.0029, 0.6664], ["O", 0.1658, 0.6514, 0.8427], ["Sc", 0.5084, 0.3545, 0.9358], ["Sc", 0.1877, 0.0052, 0.6927], ["O", 0.4965, 0.634, 0.7882], ["O", 0.0156, 0.8358, 0.7184], ["O", 0.3215, 0.6476, 0.9627], ["Sc", 0.4934, 0.9794, 0.8067], ["N", 0.6957, 0.6807, 0.7304], ["O", 0.667, 0.9873, 0.7813], ["O", 0.1675, 0.1574, 0.8392], ["Sc", 0.607, 0.2384, 0.8751], ["O", 0.7402, 0.2, 0.9022], ["O", 0.3157, 0.9645, 0.833], ["Sc", 0.0224, 0.466, 0.8654], ["O", 0.825, 0.0097, 0.7188], ["O", 0.8103, 0.9578, 0.8467], ["N", 0.3406, 0.4886, 0.7246], ["O", 0.6744, 0.3546, 0.6658], ["Sc", 0.1127, 0.0998, 0.7621], ["Sc", 0.6081, 0.7972, 0.7581], ["Sc", 0.8175, 0.3331, 0.6943], ["N", 0.5054, 0.9991, 0.9593], ["O", 0.1566, 0.327, 0.9619], ["Sc", 0.4495, 0.4606, 0.7578], ["O", 0.826, 0.4555, 0.8448], ["Sc", 0.6291, 0.9807, 0.6934], ["Sc", 0.8264, 0.8332, 0.9396], ["O", 0.8308, 0.6732, 0.667], ["O", 0.667, 0.8462, 0.9614], ["O", 0.6555, 0.1498, 0.8332], ["O", 0.9841, 0.4983, 0.6655], ["Sc", 0.6933, 0.338, 0.8091], ["O", 0.9131, 0.7752, 0.9042], ["Sc", 0.3026, 0.4816, 0.9354], ["Sc", 0.0066, 0.1625, 0.9321], ["Sc", 0.8122, 0.5987, 0.8744], ["O", 0.9668, 0.3186, 0.7222], ["O", 0.6701, 0.3462, 0.9625], ["Sc", 0.6208, 0.8249, 0.8695], ["O", 0.1712, 0.488, 0.7863], ["O", 0.5004, 0.4911, 0.6652], ["O", 0.1249, 0.1133, 0.9002], ["Sc", 1.0, 0.1831, 0.6945], ["O", 0.4967, 0.1562, 0.7842], ["O", 0.8294, 0.3322, 0.7764], ["N", 0.0096, 0.0028, 0.9581], ["O", 0.8473, 0.6729, 0.962], ["Sc", 0.3259, 0.1472, 0.8165], ["O", 0.9921, 0.5122, 0.9607], ["O", 0.1754, 0.8408, 0.9627], ["O", 0.1473, 0.6555, 0.7252], ["O", 0.6814, 0.8469, 0.6663], ["O", 0.3246, 0.1701, 0.6649], ["Sc", 0.235, 0.309, 0.8756], ["O", 0.8421, 0.1827, 0.9591], ["Sc", 0.812, 0.6144, 0.7581], ["O", 0.0073, 0.6627, 0.777], ["O", 0.3917, 0.4062, 0.9054], ["Sc", 0.3574, 0.8954, 0.8748], ["Sc", 0.8178, 0.3636, 0.9316], ["O", 0.3249, 0.4677, 0.8372], ["Sc", 0.6624, 0.0135, 0.93], ["N", 0.9764, 0.1516, 0.7823], ["Sc", 0.5325, 0.5173, 0.8271], ["Sc", 0.1112, 0.7891, 0.8195], ["Sc", 0.028, 0.4848, 0.7593], ["Sc", 0.1942, 0.8344, 0.7544], ["O", 0.6691, 0.4133, 0.9024], ["O", 0.4818, 0.8261, 0.8377], ["O", 0.4156, 0.0995, 0.8917], ["Sc", 0.5006, 0.1705, 0.7392], ["O", 0.156, 0.8329, 0.6647], ["O", 0.1602, 0.3238, 0.6649], ["N", 0.3448, 0.1821, 0.9583], ["O", 0.4993, 0.3468, 0.7224], ["O", 0.1557, 0.1583, 0.7161], ["Sc", 0.3289, 0.3464, 0.6941], ["Sc", 0.0163, 0.6906, 0.9329], ["Sc", 0.8317, 0.8393, 0.6992], ["O", 0.9677, 0.7907, 0.8456], ["O", 0.4878, 0.5034, 0.9616], ["Sc", 0.1444, 0.3102, 0.8096], ["O", 0.9488, 0.5343, 0.9008], ["N", 0.4943, 0.8527, 0.9017], ["Sc", 0.9709, 0.9537, 0.8708], ["O", 0.5114, 0.3191, 0.8365], ["O", 0.5058, 0.8312, 0.7244], ["O", 0.6522, 0.4922, 0.7865], ["O", 0.2938, 0.2736, 0.781], ["Sc", 0.8282, 0.1157, 0.8221], ["Sc", 0.0149, 0.6683, 0.6934], ["Sc", 0.2223, 0.0288, 0.9299], ["O", 0.8263, 0.9772, 0.9077], ["O", 0.1566, 0.9616, 0.7845], ["O", 0.5041, 0.0028, 0.6644], ["Sc", 0.3543, 0.8236, 0.9395]]}, "structure_after_r2scan": {"lattice_angstrom": [[9.228, 5.328, 0.0], [-9.228, 5.328, 0.0], [0.0, 0.0, 43.635]], "sites_fractional": [["Si", 0.9971, 0.4979, 0.628], ["Si", 0.1651, 0.8307, 0.6274], ["Si", 0.9985, 0.9988, 0.6283], ["Si", 0.1647, 0.3312, 0.6277], ["Si", 0.3323, 0.665, 0.6283], ["Si", 0.3318, 0.1653, 0.6278], ["Si", 0.4979, 0.4973, 0.628], ["Si", 0.6657, 0.8323, 0.6289], ["Si", 0.4976, 0.9979, 0.6283], ["Si", 0.6647, 0.3338, 0.6284], ["Si", 0.8313, 0.6657, 0.6285], ["Si", 0.8302, 0.1652, 0.6276], ["C", 0.1646, 0.6642, 0.6139], ["C", 0.3314, 0.9983, 0.6139], ["C", 0.1646, 0.1647, 0.6136], ["C", 0.3318, 0.4977, 0.6139], ["C", 0.4997, 0.832, 0.6139], ["C", 0.4985, 0.3316, 0.6137], ["C", 0.6652, 0.6655, 0.6145], ["C", 0.8323, 0.9994, 0.6141], ["C", 0.6649, 0.1669, 0.6141], ["C", 0.8317, 0.5001, 0.6139], ["C", 0.9977, 0.832, 0.6141], ["C", 0.998, 0.3319, 0.614], ["Si", 0.1662, 0.6661, 0.5705], ["Si", 0.333, 0.9996, 0.5705], ["Si", 0.1661, 0.1661, 0.5704], ["Si", 0.3331, 0.4995, 0.5705], ["Si", 0.5001, 0.833, 0.5707], ["Si", 0.4997, 0.3328, 0.5704], ["Si", 0.6663, 0.6664, 0.5707], ["Si", 0.8331, 0.9999, 0.5705], ["Si", 0.6663, 0.1668, 0.5706], ["Si", 0.833, 0.5002, 0.5705], ["Si", 0.9993, 0.833, 0.5705], ["Si", 0.9996, 0.3331, 0.5704], ["C", 0.1667, 0.5, 0.556], ["C", 0.3333, 0.8333, 0.556], ["C", 0.1667, 1.0, 0.556], ["C", 0.3333, 0.3333, 0.556], ["C", 0.5, 0.6667, 0.556], ["C", 0.5, 0.1667, 0.556], ["C", 0.6667, 0.5, 0.556], ["C", 0.8333, 0.8333, 0.556], ["C", 0.6667, 1.0, 0.556], ["C", 0.8333, 0.3333, 0.556], ["C", 0.0, 0.6667, 0.556], ["C", 0.0, 0.1667, 0.556], ["Si", 0.1667, 0.5, 0.5126], ["Si", 0.3333, 0.8333, 0.5126], ["Si", 0.1667, 1.0, 0.5126], ["Si", 0.3333, 0.3333, 0.5126], ["Si", 0.5, 0.6667, 0.5126], ["Si", 0.5, 0.1667, 0.5126], ["Si", 0.6667, 0.5, 0.5126], ["Si", 0.8333, 0.8333, 0.5126], ["Si", 0.6667, 1.0, 0.5126], ["Si", 0.8333, 0.3333, 0.5126], ["Si", 0.0, 0.6667, 0.5126], ["Si", 0.0, 0.1667, 0.5126], ["C", 0.1667, 0.6667, 0.4982], ["C", 0.3333, 0.0, 0.4982], ["C", 0.1667, 0.1667, 0.4982], ["C", 0.3333, 0.5, 0.4982], ["C", 0.5, 0.8333, 0.4982], ["C", 0.5, 0.3333, 0.4982], ["C", 0.6667, 0.6667, 0.4982], ["C", 0.8333, 0.0, 0.4982], ["C", 0.6667, 0.1667, 0.4982], ["C", 0.8333, 0.5, 0.4982], ["C", 0.0, 0.8333, 0.4982], ["C", 0.0, 0.3333, 0.4982], ["Si", 0.1667, 0.6667, 0.4549], ["Si", 0.3333, 0.0, 0.4549], ["Si", 0.1667, 0.1667, 0.4549], ["Si", 0.3333, 0.5, 0.4549], ["Si", 0.5, 0.8333, 0.4549], ["Si", 0.5, 0.3333, 0.4549], ["Si", 0.6667, 0.6667, 0.4549], ["Si", 0.8333, 0.0, 0.4549], ["Si", 0.6667, 0.1667, 0.4549], ["Si", 0.8333, 0.5, 0.4549], ["Si", 0.0, 0.8333, 0.4549], ["Si", 0.0, 0.3333, 0.4549], ["C", 1.0, 0.5, 0.4406], ["C", 0.1667, 0.8333, 0.4406], ["C", 0.0, 0.0, 0.4406], ["C", 0.1667, 0.3333, 0.4406], ["C", 0.3333, 0.6667, 0.4406], ["C", 0.3333, 0.1667, 0.4406], ["C", 0.5, 0.5, 0.4406], ["C", 0.6667, 0.8333, 0.4406], ["C", 0.5, 1.0, 0.4406], ["C", 0.6667, 0.3333, 0.4406], ["C", 0.8333, 0.6667, 0.4406], ["C", 0.8333, 0.1667, 0.4406], ["Si", 1.0, 0.5, 0.3972], ["Si", 0.1667, 0.8333, 0.3972], ["Si", 0.0, 0.0, 0.3972], ["Si", 0.1667, 0.3333, 0.3972], ["Si", 0.3333, 0.6667, 0.3972], ["Si", 0.3333, 0.1667, 0.3972], ["Si", 0.5, 0.5, 0.3972], ["Si", 0.6667, 0.8333, 0.3972], ["Si", 0.5, 1.0, 0.3972], ["Si", 0.6667, 0.3333, 0.3972], ["Si", 0.8333, 0.6667, 0.3972], ["Si", 0.8333, 0.1667, 0.3972], ["C", 0.1667, 0.6667, 0.3828], ["C", 0.3333, 0.0, 0.3828], ["C", 0.1667, 0.1667, 0.3828], ["C", 0.3333, 0.5, 0.3828], ["C", 0.5, 0.8333, 0.3828], ["C", 0.5, 0.3333, 0.3828], ["C", 0.6667, 0.6667, 0.3828], ["C", 0.8333, 0.0, 0.3828], ["C", 0.6667, 0.1667, 0.3828], ["C", 0.8333, 0.5, 0.3828], ["C", 0.0, 0.8333, 0.3828], ["C", 0.0, 0.3333, 0.3828], ["H", 0.1667, 0.6667, 0.3583], ["H", 0.3333, 0.0, 0.3583], ["H", 0.1667, 0.1667, 0.3583], ["H", 0.3333, 0.5, 0.3583], ["H", 0.5, 0.8333, 0.3583], ["H", 0.5, 0.3333, 0.3583], ["H", 0.6667, 0.6667, 0.3583], ["H", 0.8333, 0.0, 0.3583], ["H", 0.6667, 0.1667, 0.3583], ["H", 0.8333, 0.5, 0.3583], ["H", 0.0, 0.8333, 0.3583], ["H", 0.0, 0.3333, 0.3583], ["Si", 0.9999, 0.5027, 0.9994], ["Si", 0.1702, 0.8369, 0.0016], ["Si", 0.0044, 0.0018, 0.9984], ["Si", 0.1655, 0.3305, 0.0004], ["Si", 0.3326, 0.6631, 0.0012], ["Si", 0.3365, 0.1689, 0.9982], ["Si", 0.4994, 0.5002, 0.9997], ["Si", 0.6662, 0.836, 0.9997], ["Si", 0.5025, 0.0019, 0.9985], ["Si", 0.6671, 0.3348, 0.0007], ["Si", 0.8368, 0.6671, 0.0003], ["Si", 0.8352, 0.1696, 0.9987], ["C", 0.1673, 0.6671, 0.0143], ["C", 0.3365, 0.0029, 0.0143], ["C", 0.1684, 0.1669, 0.0141], ["C", 0.3325, 0.4977, 0.0146], ["C", 0.4992, 0.8323, 0.0143], ["C", 0.5013, 0.3354, 0.0143], ["C", 0.668, 0.6681, 0.0132], ["C", 0.8357, 0.0027, 0.0133], ["C", 0.6692, 0.1684, 0.0138], ["C", 0.8344, 0.5008, 0.0147], ["C", 0.0017, 0.8347, 0.0145], ["C", 0.0007, 0.3356, 0.0135], ["Si", 0.1665, 0.6665, 0.0577], ["Si", 0.3342, 0.001, 0.0574], ["Si", 0.1669, 0.1662, 0.0573], ["Si", 0.3332, 0.4992, 0.0578], ["Si", 0.4998, 0.8333, 0.0575], ["Si", 0.4998, 0.3334, 0.0575], ["Si", 0.6668, 0.6667, 0.0572], ["Si", 0.834, 0.0008, 0.057], ["Si", 0.667, 0.1666, 0.0572], ["Si", 0.8335, 0.5001, 0.0577], ["Si", 0.0003, 0.834, 0.0576], ["Si", 0.9996, 0.3335, 0.0573], ["C", 0.1667, 0.5, 0.072], ["C", 0.3333, 0.8333, 0.072], ["C", 0.1667, 1.0, 0.072], ["C", 0.3333, 0.3333, 0.072], ["C", 0.5, 0.6667, 0.072], ["C", 0.5, 0.1667, 0.072], ["C", 0.6667, 0.5, 0.072], ["C", 0.8333, 0.8333, 0.072], ["C", 0.6667, 1.0, 0.072], ["C", 0.8333, 0.3333, 0.072], ["C", 0.0, 0.6667, 0.072], ["C", 0.0, 0.1667, 0.072], ["Si", 0.1667, 0.5, 0.1154], ["Si", 0.3333, 0.8333, 0.1154], ["Si", 0.1667, 1.0, 0.1154], ["Si", 0.3333, 0.3333, 0.1154], ["Si", 0.5, 0.6667, 0.1154], ["Si", 0.5, 0.1667, 0.1154], ["Si", 0.6667, 0.5, 0.1154], ["Si", 0.8333, 0.8333, 0.1154], ["Si", 0.6667, 1.0, 0.1154], ["Si", 0.8333, 0.3333, 0.1154], ["Si", 0.0, 0.6667, 0.1154], ["Si", 0.0, 0.1667, 0.1154], ["C", 0.1667, 0.6667, 0.1299], ["C", 0.3333, 0.0, 0.1299], ["C", 0.1667, 0.1667, 0.1299], ["C", 0.3333, 0.5, 0.1299], ["C", 0.5, 0.8333, 0.1299], ["C", 0.5, 0.3333, 0.1299], ["C", 0.6667, 0.6667, 0.1299], ["C", 0.8333, 0.0, 0.1299], ["C", 0.6667, 0.1667, 0.1299], ["C", 0.8333, 0.5, 0.1299], ["C", 0.0, 0.8333, 0.1299], ["C", 0.0, 0.3333, 0.1299], ["Si", 0.1667, 0.6667, 0.1731], ["Si", 0.3333, 0.0, 0.1731], ["Si", 0.1667, 0.1667, 0.1731], ["Si", 0.3333, 0.5, 0.1731], ["Si", 0.5, 0.8333, 0.1731], ["Si", 0.5, 0.3333, 0.1731], ["Si", 0.6667, 0.6667, 0.1731], ["Si", 0.8333, 0.0, 0.1731], ["Si", 0.6667, 0.1667, 0.1731], ["Si", 0.8333, 0.5, 0.1731], ["Si", 0.0, 0.8333, 0.1731], ["Si", 0.0, 0.3333, 0.1731], ["C", 1.0, 0.5, 0.1874], ["C", 0.1667, 0.8333, 0.1874], ["C", 0.0, 0.0, 0.1874], ["C", 0.1667, 0.3333, 0.1874], ["C", 0.3333, 0.6667, 0.1874], ["C", 0.3333, 0.1667, 0.1874], ["C", 0.5, 0.5, 0.1874], ["C", 0.6667, 0.8333, 0.1874], ["C", 0.5, 1.0, 0.1874], ["C", 0.6667, 0.3333, 0.1874], ["C", 0.8333, 0.6667, 0.1874], ["C", 0.8333, 0.1667, 0.1874], ["Si", 1.0, 0.5, 0.2308], ["Si", 0.1667, 0.8333, 0.2308], ["Si", 0.0, 0.0, 0.2308], ["Si", 0.1667, 0.3333, 0.2308], ["Si", 0.3333, 0.6667, 0.2308], ["Si", 0.3333, 0.1667, 0.2308], ["Si", 0.5, 0.5, 0.2308], ["Si", 0.6667, 0.8333, 0.2308], ["Si", 0.5, 1.0, 0.2308], ["Si", 0.6667, 0.3333, 0.2308], ["Si", 0.8333, 0.6667, 0.2308], ["Si", 0.8333, 0.1667, 0.2308], ["C", 0.1667, 0.6667, 0.2453], ["C", 0.3333, 0.0, 0.2453], ["C", 0.1667, 0.1667, 0.2453], ["C", 0.3333, 0.5, 0.2453], ["C", 0.5, 0.8333, 0.2453], ["C", 0.5, 0.3333, 0.2453], ["C", 0.6667, 0.6667, 0.2453], ["C", 0.8333, 0.0, 0.2453], ["C", 0.6667, 0.1667, 0.2453], ["C", 0.8333, 0.5, 0.2453], ["C", 0.0, 0.8333, 0.2453], ["C", 0.0, 0.3333, 0.2453], ["H", 0.1667, 0.6667, 0.2698], ["H", 0.3333, 0.0, 0.2698], ["H", 0.1667, 0.1667, 0.2698], ["H", 0.3333, 0.5, 0.2698], ["H", 0.5, 0.8333, 0.2698], ["H", 0.5, 0.3333, 0.2698], ["H", 0.6667, 0.6667, 0.2698], ["H", 0.8333, 0.0, 0.2698], ["H", 0.6667, 0.1667, 0.2698], ["H", 0.8333, 0.5, 0.2698], ["H", 0.0, 0.8333, 0.2698], ["H", 0.0, 0.3333, 0.2698], ["O", 0.33, 0.6614, 0.665], ["Sc", 0.3163, 0.6289, 0.8145], ["O", 0.8282, 0.1657, 0.6662], ["Sc", 0.6534, 0.5019, 0.6957], ["O", 0.3165, 0.7897, 0.7849], ["Sc", 0.326, 0.6459, 0.7088], ["O", 0.6474, 0.6333, 0.8601], ["O", 0.8309, 0.4988, 0.7193], ["O", 0.2101, 0.8314, 0.9082], ["O", 0.1267, 0.3794, 0.901], ["O", 0.3137, 0.9964, 0.7268], ["O", 0.6663, 0.1516, 0.7206], ["Sc", 0.8206, 0.1412, 0.7545], ["O", 0.9931, 0.2761, 0.8409], ["O", 0.998, 0.9971, 0.6668], ["O", 0.1553, 0.6265, 0.842], ["Sc", 0.5055, 0.3433, 0.9353], ["Sc", 0.1877, 0.9992, 0.6927], ["O", 0.496, 0.6207, 0.7885], ["O", 0.0149, 0.8294, 0.719], ["O", 0.3226, 0.6465, 0.9629], ["Sc", 0.4914, 0.963, 0.8068], ["N", 0.6962, 0.6722, 0.731], ["O", 0.6662, 0.9718, 0.7818], ["O", 0.1655, 0.1409, 0.8401], ["Sc", 0.6238, 0.2423, 0.8743], ["O", 0.7541, 0.2027, 0.9024], ["O", 0.3137, 0.9498, 0.8334], ["Sc", 0.0129, 0.4463, 0.8656], ["O", 0.8239, 0.0003, 0.719], ["O", 0.8093, 0.9435, 0.8477], ["N", 0.342, 0.4827, 0.7254], ["O", 0.6724, 0.3473, 0.6663], ["Sc", 0.1109, 0.0835, 0.7614], ["Sc", 0.6051, 0.7825, 0.7575], ["Sc", 0.8164, 0.3246, 0.6942], ["N", 0.5098, 0.9971, 0.9599], ["O", 0.1583, 0.3253, 0.9622], ["Sc", 0.4448, 0.4457, 0.7584], ["O", 0.8126, 0.4307, 0.8468], ["Sc", 0.6263, 0.9717, 0.6934], ["Sc", 0.8274, 0.8314, 0.9395], ["O", 0.8303, 0.6669, 0.6675], ["O", 0.6706, 0.844, 0.962], ["O", 0.654, 0.1333, 0.8333], ["O", 0.9834, 0.492, 0.6659], ["Sc", 0.6876, 0.3199, 0.8083], ["O", 0.9147, 0.7716, 0.9045], ["Sc", 0.3046, 0.479, 0.9355], ["Sc", 0.0065, 0.1634, 0.9317], ["Sc", 0.8154, 0.5938, 0.8745], ["O", 0.9649, 0.3082, 0.7226], ["O", 0.6692, 0.3431, 0.963], ["Sc", 0.6173, 0.811, 0.8695], ["O", 0.1672, 0.4714, 0.7864], ["O", 0.4995, 0.4879, 0.6658], ["O", 0.1232, 0.1071, 0.9008], ["Sc", 0.9983, 0.1741, 0.6942], ["O", 0.4968, 0.1417, 0.7841], ["O", 0.8301, 0.3183, 0.777], ["N", 0.0114, 0.0014, 0.9586], ["O", 0.8505, 0.6735, 0.9624], ["Sc", 0.3221, 0.1309, 0.8164], ["O", 0.9919, 0.5105, 0.9614], ["O", 0.1754, 0.8369, 0.9634], ["O", 0.145, 0.6457, 0.7253], ["O", 0.6792, 0.8399, 0.6667], ["O", 0.3246, 0.1652, 0.6654], ["Sc", 0.2328, 0.2999, 0.8758], ["O", 0.8432, 0.1798, 0.9598], ["Sc", 0.811, 0.6023, 0.758], ["O", 0.005, 0.6493, 0.7774], ["O", 0.3887, 0.3975, 0.9058], ["Sc", 0.3656, 0.9025, 0.8762], ["Sc", 0.819, 0.3634, 0.9322], ["O", 0.3235, 0.4529, 0.8372], ["Sc", 0.6666, 0.0122, 0.9301], ["N", 0.9734, 0.1322, 0.7826], ["Sc", 0.5318, 0.5034, 0.8269], ["Sc", 0.1111, 0.7723, 0.8196], ["Sc", 0.0268, 0.4719, 0.7589], ["Sc", 0.1931, 0.8228, 0.7547], ["O", 0.6748, 0.411, 0.9035], ["O", 0.4783, 0.8106, 0.8383], ["O", 0.4337, 0.1042, 0.8919], ["Sc", 0.4996, 0.1614, 0.739], ["O", 0.1549, 0.8267, 0.6652], ["O", 0.1592, 0.3205, 0.6656], ["N", 0.3438, 0.1747, 0.9593], ["O", 0.4981, 0.3389, 0.7229], ["O", 0.1556, 0.1529, 0.7162], ["Sc", 0.3277, 0.3413, 0.6941], ["Sc", 0.0183, 0.6875, 0.933], ["Sc", 0.8303, 0.8308, 0.6988], ["O", 0.9706, 0.7767, 0.8466], ["O", 0.485, 0.4946, 0.9617], ["Sc", 0.1411, 0.2935, 0.8094], ["O", 0.9542, 0.5322, 0.901], ["N", 0.4965, 0.8471, 0.9027], ["Sc", 0.9762, 0.9472, 0.8704], ["O", 0.5082, 0.3046, 0.836], ["O", 0.5029, 0.8225, 0.7247], ["O", 0.6516, 0.4785, 0.7867], ["O", 0.2899, 0.2572, 0.7813], ["Sc", 0.8252, 0.0977, 0.8218], ["Sc", 0.0138, 0.6613, 0.6934], ["Sc", 0.2091, 0.0211, 0.9325], ["O", 0.8284, 0.976, 0.9085], ["O", 0.1533, 0.9468, 0.7853], ["O", 0.501, 0.9975, 0.6652], ["Sc", 0.3564, 0.8241, 0.94]]}, "definitions": "The barrier for holes is the channel's valence edge less the insulator's, and that for electrons is the insulator's conduction edge less the channel's. By our own rule, the glass's valence edge passes over one filled level for every 20 anions, which in oxides usually puts it 0.2 to 0.7 eV under the highest, and with nitrogen can put it further. Its conduction edge passes over up to as many empty levels that are spread over fewer than ten atoms.", "run_times": ["r²SCAN and HSE06 on the channel's crystal (8 atoms): 8 s on 16 vCPUs (Intel Xeon).", "melt, quench and vibrations of the glass with PET-MAD, 6 runs (107 atoms): 2,250 to 2,379 s each on 4 vCPUs (AMD EPYC).", "r²SCAN relaxation of the glass in the DFT code, 6 runs (107 atoms): 133 to 619 s each on 16 vCPUs (AMD EPYC, Intel Xeon).", "levels of the glass in the DFT code, once with HSE06 and twice with dielectric-dependent PBE0, 6 runs (107 atoms): 190 to 621 s each on 16 vCPUs (AMD EPYC, Intel Xeon).", "melt and quench of the insulator on the channel with PET-MAD, 10 runs (279 atoms): 700 to 2,378 s each on 16 vCPUs (AMD EPYC, Intel Xeon).", "r²SCAN relaxation of the stack in the DFT code, 10 runs (375 atoms): 166 to 859 s each on 16 vCPUs (AMD EPYC, Intel Xeon)."]}